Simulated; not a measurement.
{"material": "TaGe₂ on AlN(0001)", "family": "contacts to nitride semiconductors", "design": {"semiconductor": "AlN", "face": "(0001)", "contact": "TaGe2"}, "name": "TaGe₂ on AlN(0001)", "semiconductor": "AlN", "semiconductor_face": "(0001)", "contact": "TaGe2", "contact_structure": "CrSi₂ type", "contact_space_group": "P6_222", "spin": "none, so any magnetic order is left out", "terminating_element": null, "segregated_element": null, "method": "Periodic cells of alternating semiconductor and contact, each with two interfaces and its own orientation of the contact, which takes the strain. The learned potential PET-MAD chose each cell's endings and arrangement. Our DFT code then relaxed all but the semiconductor's middle in r²SCAN (PAW, 480 eV). A barrier joins r²SCAN's Fermi level to the bulk's HSE06 band edges through the electrostatic potential in that middle, with spin–orbit coupling in the valence edge. It is the named face's, and the interface energy is the mean of that face's and the opposite one's. The interface energy is against the bulk semiconductor and the strained contact, whose strain energy is the learned potential's, at the chemical potentials given, which are in the middle of any range that is left free, and against the pure element for any added atoms. That with no reservoir has each cell at the potentials that favour it least, of those that the two crystals allow. A relaxation has settled once its forces are under 0.12 eV/Å and the next step promises under 0.03 eV, or once they are under 0.35 eV/Å and two steps have gained under 0.03 eV.", "check_against_measurements": {"summary": "This method failed its comparison with measurements on such contacts. Against published electron barriers of 13 contacts on GaN and AlN, it was 1.16 eV off (root mean square), though studies of n-type and p-type layers differ by more than that among themselves. Within one study, the difference between two contacts was 1.00 eV off, which is worse than the 0.42 eV of predicting none. AlGaN₂, BN, most compounds and interface energies are unchecked. That comparison came before the search was made to favour stoichiometric faces, and a rerun of most of its cases was still worse than predicting none. The calculated gaps of GaN and AlN are 3.15 and 5.61 eV, against a measured 3.43 (Liu et al., MRS Proceedings) and 6.02 (Physical Review B 82, 075208, 2010). So these values are this method's, and aren't known to be a real contact's.", "properties": {}}, "notes": ["on this polar face the barrier is rough, as the potential's slope in the semiconductor's middle is followed in a straight line to the face", "every interface is clean and at 0 K; the search lets the outer 3 to 4 Å of each crystal mix, which for a reactive metal can take up most or all of the contact, as that may be only 11 Å thick", "the search is short and can miss the lowest arrangement, and the barriers have no image lowering or band bending", "the k-mesh is shifted to leave out the zone's centre, so states at a band's very edge aren't sampled; a negative barrier means that the Fermi level lies in the band, and its size is rough", "VASP supplied the band edges' small steps from the k-mesh to the true extrema, and the spin–orbit shift", "in choosing the cells, any more or less N than a stoichiometric face has was priced at whichever end of the semiconductor's range of chemical potentials favours it least", "the search could add or remove outer atoms, so the element that meets the contact needn't be the one that usually ends this face"], "electron_barrier_eV": 2.59, "hole_barrier_eV": 3.01, "hse06_band_gap_eV": 5.61, "interface_energy_J_per_m2": 2.44, "interface_energy_with_no_reservoir_J_per_m2": 2.47, "values_are": "means over the cells", "cells_without_a_result": 0, "barrier_standard_error_eV": 0.19, "barrier_standard_error_is": "from the 0.27 eV by which such a contact's cells usually scatter", "chemical_potentials_against_the_elements_eV": {"Al": -1.63, "N": -1.63, "Ta": -0.3, "Ge": -0.15}, "cells": [{"contact_face": "(0001)", "contact_strains_percent": [-4.5, -4.5], "area_angstrom2": 58.5, "formula": "Al63Ge35N63Ta17", "electron_barrier_eV": 2.63, "hole_barrier_eV": 2.98, "interface_energy_J_per_m2": 2.43, "rough_electron_barrier_at_the_opposite_face_eV": 2.28, "k_mesh": [4, 4, 1], "largest_force_eV_per_angstrom": 0.099, "relaxation_settled": true, "thickest_mixed_layer_angstrom": 0.0, "contact_atoms": 52, "contact_atoms_over_3.6_angstrom_from_the_semiconductors": 36, "structure_from_the_learned_potential": {"lattice_angstrom": [[-1.553, 8.069, 0.0], [-6.212, -5.38, 0.0], [-0.171, 3.61, 36.681]], "species": ["Ta", "Ge", "Ge", "Ge", "Ge", "Ta", "Ta", "Ge", "Ge", "Ta", "Ta", "Ge", "Ge", "Ge", "Ge", "Ge", "N", "N", "N", "N", "N", "N", "N", "Al", "Al", "Al", "Al", "Al", "Al", "Al", "N", "N", "N", "N", "N", "N", "N", "Al", "Al", "Al", "Al", "Al", "Al", "Al", "N", "N", "N", "N", "N", "N", "N", "Al", "Al", "Al", "Al", "Al", "Al", "Al", "N", "N", "N", "N", "N", "N", "N", "Al", "Al", "Al", "Al", "Al", "Al", "Al", "N", "N", "N", "N", "N", "N", "N", "Al", "Al", "Al", "Al", "Al", "Al", "Al", "N", "N", "N", "N", "N", "N", "N", "Al", "Al", "Al", "Al", "Al", "Al", "Al", "N", "N", "N", "N", "N", "N", "N", "Al", "Al", "Al", "Al", "Al", "Al", "Al", "N", "N", "N", "N", "N", "N", "N", "Al", "Al", "Al", "Al", "Al", "Al", "Al", "N", "N", "N", "N", "N", "N", "N", "Al", "Al", "Al", "Al", "Al", "Al", "Al", "Ge", "Ge", "Ge", "Ge", "Ge", "Ge", "Ta", "Ta", "Ta", "Ta", "Ta", "Ta", "Ge", "Ge", "Ge", "Ge", "Ge", "Ge", "Ge", "Ge", "Ge", "Ta", "Ta", "Ta", "Ge", "Ge", "Ge", "Ge", "Ge", "Ge", "Ge", "Ge", "Ge", "Ta", "Ta", "Ta"], "cartesian_positions_angstrom": [[-6.207, -0.012, -14.75], [-5.732, -2.728, -14.735], [-6.677, 2.695, -14.726], [-3.65, -0.916, -14.652], [-2.551, 6.272, -14.645], [-4.618, 4.471, -14.531], [-1.588, 0.887, -14.528], [-2.078, 3.619, -14.378], [-4.132, 1.742, -14.346], [-4.598, -2.232, -12.473], [-1.615, 7.591, -12.464], [-0.979, 2.516, -12.278], [-5.258, 2.91, -12.255], [-2.884, -0.2, -12.165], [-3.328, 5.559, -12.157], [-6.204, -0.014, -12.121], [-1.537, 2.657, -10.34], [-4.647, -2.652, -10.316], [-1.561, 8.023, -10.313], [-4.685, 2.722, -10.316], [-3.127, 5.343, -10.193], [-3.08, 0.028, -10.199], [-6.21, -0.008, -10.197], [-3.113, 1.829, -9.719], [-6.184, -3.616, -9.712], [-1.567, 4.438, -9.667], [-4.697, 4.488, -9.653], [-6.222, 1.808, -9.652], [-4.635, -0.9, -9.629], [-1.533, -0.9, -9.62], [-3.11, 1.81, -7.816], [-6.209, -3.595, -7.815], [-1.552, 4.47, -7.791], [-6.208, 1.793, -7.78], [-4.672, 4.48, -7.775], [-4.656, -0.896, -7.764], [-1.548, -0.9, -7.755], [-1.55, 2.68, -7.179], [-3.104, 0.014, -7.17], [-3.11, 5.37, -7.165], [-6.216, -0.003, -7.165], [-4.657, 2.69, -7.164], [-4.667, -2.693, -7.162], [-6.207, -5.378, -7.161], [-4.663, -2.691, -5.279], [-6.215, -0.001, -5.281], [-3.106, 0.005, -5.283], [-4.658, 2.687, -5.281], [0.002, 0.002, -5.279], [-1.552, 2.685, -5.29], [-3.106, 5.375, -5.28], [-6.213, -3.587, -4.669], [-1.554, 4.479, -4.674], [-4.659, -0.895, -4.675], [-6.212, 1.792, -4.672], [-1.554, -0.898, -4.676], [-3.105, 1.793, -4.671], [-4.66, 4.482, -4.673], [-6.212, -3.586, -2.781], [-1.553, 4.483, -2.781], [-4.659, -0.897, -2.781], [-6.212, 1.793, -2.781], [-1.553, -0.897, -2.781], [-3.106, 1.793, -2.781], [-4.659, 4.483, -2.781], [-4.659, -2.69, -2.193], [-6.212, 0.0, -2.193], [-3.106, 0.0, -2.193], [-4.659, 2.69, -2.193], [0.0, 0.0, -2.193], [-1.553, 2.69, -2.193], [-3.106, 5.38, -2.193], [-4.659, -2.69, -0.294], [-6.212, 0.0, -0.294], [-3.106, 0.0, -0.294], [-4.659, 2.69, -0.294], [0.0, 0.0, -0.294], [-1.553, 2.69, -0.294], [-3.106, 5.38, -0.294], [-6.212, -3.586, 0.294], [-1.553, 4.483, 0.294], [-4.659, -0.897, 0.294], [-6.212, 1.793, 0.294], [-1.553, -0.897, 0.294], [-3.106, 1.793, 0.294], [-4.659, 4.483, 0.294], [-6.212, -3.586, 2.193], [-1.553, 4.483, 2.193], [-4.659, -0.897, 2.193], [-6.212, 1.793, 2.193], [-1.553, -0.897, 2.193], [-3.106, 1.793, 2.193], [-4.659, 4.483, 2.193], [-4.659, -2.69, 2.781], [-6.212, 0.0, 2.781], [-3.106, 0.0, 2.781], [-4.659, 2.69, 2.781], [0.0, 0.0, 2.781], [-1.553, 2.69, 2.781], [-3.106, 5.38, 2.781], [-4.659, -2.692, 4.69], [-6.214, -0.001, 4.686], [-3.106, 0.001, 4.692], [-4.66, 2.691, 4.686], [-0.0, 0.002, 4.692], [-1.553, 2.691, 4.688], [-3.107, 5.377, 4.69], [-6.214, -3.583, 5.265], [-1.553, 4.482, 5.265], [-4.662, -0.897, 5.257], [-6.21, 1.792, 5.259], [-1.552, -0.9, 5.259], [-3.107, 1.799, 5.26], [-4.661, 4.482, 5.265], [-3.108, 1.804, 7.172], [-4.662, -0.897, 7.167], [-6.208, 1.79, 7.169], [-1.55, -0.904, 7.174], [-1.554, 4.482, 7.184], [-6.215, -3.578, 7.19], [-4.663, 4.482, 7.187], [-3.108, 0.007, 7.71], [-7.758, 2.687, 7.722], [-4.658, -2.68, 7.74], [-6.21, 0.001, 7.743], [-3.106, 5.372, 7.74], [-4.665, 2.686, 7.752], [-1.562, 2.694, 7.757], [-3.101, 0.004, 9.609], [-6.213, -5.376, 9.642], [-6.205, -0.005, 9.667], [-4.673, 2.685, 9.682], [-4.663, -2.676, 9.698], [-3.114, 5.372, 9.688], [-1.564, 2.695, 9.708], [-1.56, -0.886, 10.178], [-6.216, -3.594, 10.221], [-4.631, -0.87, 10.25], [-4.674, 4.48, 10.274], [-1.547, 4.496, 10.293], [-3.136, 1.764, 10.286], [-6.232, 1.79, 10.306], [-4.513, 0.458, 12.627], [-5.146, 3.148, 12.705], [-1.913, -0.461, 12.763], [-6.152, -3.985, 12.825], [-6.661, -1.297, 12.823], [-2.992, 4.922, 12.796], [-4.047, -2.231, 12.992], [-2.498, 2.273, 13.055], [-7.136, 1.345, 13.082], [-3.272, 0.012, 15.095], [-6.384, 3.597, 15.151], [-1.716, 4.493, 15.222], [-5.371, -1.744, 15.169], [-4.272, 5.348, 15.163], [-1.174, 1.774, 15.206], [-2.275, 7.208, 15.199], [-3.837, 2.734, 15.202], [-5.806, 0.876, 15.212], [-4.327, -0.879, 17.438], [-7.442, 2.708, 17.452], [-2.786, 3.607, 17.482], [-6.376, -2.676, 17.489], [-3.276, 6.286, 17.477], [-4.824, 1.802, 17.512], [-5.318, 4.491, 17.45], [-6.858, 0.015, 17.463], [-2.221, 0.882, 17.47], [-6.168, -4.058, 19.735], [-3.038, 4.95, 19.821], [-4.554, 0.429, 19.78], [-1.948, -0.444, 19.824], [-5.039, 3.193, 19.739], [-6.645, -1.308, 19.778], [-4.046, -2.229, 19.733], [-7.158, 1.36, 19.732], [-2.495, 2.255, 19.75]]}, "structure_relaxed_in_r2scan": {"lattice_angstrom": [[-1.553, 8.069, 0.0], [-6.212, -5.38, 0.0], [-0.117, 3.651, 36.753]], "species": ["Ta", "Ge", "Ge", "Ge", "Ge", "Ta", "Ta", "Ge", "Ge", "Ta", "Ta", "Ge", "Ge", "Ge", "Ge", "Ge", "N", "N", "N", "N", "N", "N", "N", "Al", "Al", "Al", "Al", "Al", "Al", "Al", "N", "N", "N", "N", "N", "N", "N", "Al", "Al", "Al", "Al", "Al", "Al", "Al", "N", "N", "N", "N", "N", "N", "N", "Al", "Al", "Al", "Al", "Al", "Al", "Al", "N", "N", "N", "N", "N", "N", "N", "Al", "Al", "Al", "Al", "Al", "Al", "Al", "N", "N", "N", "N", "N", "N", "N", "Al", "Al", "Al", "Al", "Al", "Al", "Al", "N", "N", "N", "N", "N", "N", "N", "Al", "Al", "Al", "Al", "Al", "Al", "Al", "N", "N", "N", "N", "N", "N", "N", "Al", "Al", "Al", "Al", "Al", "Al", "Al", "N", "N", "N", "N", "N", "N", "N", "Al", "Al", "Al", "Al", "Al", "Al", "Al", "N", "N", "N", "N", "N", "N", "N", "Al", "Al", "Al", "Al", "Al", "Al", "Al", "Ge", "Ge", "Ge", "Ge", "Ge", "Ge", "Ta", "Ta", "Ta", "Ta", "Ta", "Ta", "Ge", "Ge", "Ge", "Ge", "Ge", "Ge", "Ge", "Ge", "Ge", "Ta", "Ta", "Ta", "Ge", "Ge", "Ge", "Ge", "Ge", "Ge", "Ge", "Ge", "Ge", "Ta", "Ta", "Ta"], "cartesian_positions_angstrom": [[-6.211, 0.013, -14.746], [-5.754, -2.711, -14.691], [-6.673, 2.721, -14.676], [-3.646, -0.911, -14.629], [-2.566, 6.293, -14.628], [-4.61, 4.495, -14.477], [-1.602, 0.888, -14.459], [-2.093, 3.616, -14.367], [-4.123, 1.768, -14.282], [-4.62, -2.203, -12.452], [-1.583, 7.55, -12.44], [-0.993, 2.57, -12.247], [-5.256, 2.875, -12.224], [-2.894, -0.208, -12.133], [-3.277, 5.525, -12.127], [-6.233, -0.046, -12.113], [-1.542, 2.669, -10.285], [-4.639, -2.653, -10.287], [-1.572, 8.027, -10.285], [-4.678, 2.726, -10.267], [-3.137, 5.35, -10.146], [-3.074, 0.036, -10.165], [-6.215, -0.008, -10.171], [-3.111, 1.833, -9.705], [-6.184, -3.609, -9.724], [-1.571, 4.448, -9.656], [-4.695, 4.493, -9.636], [-6.225, 1.811, -9.668], [-4.634, -0.894, -9.642], [-1.538, -0.896, -9.616], [-3.111, 1.81, -7.784], [-6.206, -3.593, -7.797], [-1.552, 4.472, -7.761], [-6.209, 1.794, -7.766], [-4.675, 4.481, -7.742], [-4.654, -0.894, -7.75], [-1.545, -0.899, -7.73], [-1.548, 2.679, -7.182], [-3.103, 0.014, -7.174], [-3.109, 5.371, -7.166], [-6.213, 0.0, -7.172], [-4.659, 2.69, -7.165], [-4.669, -2.689, -7.165], [-6.204, -5.375, -7.167], [-4.663, -2.688, -5.268], [-6.214, 0.001, -5.273], [-3.106, 0.004, -5.273], [-4.658, 2.687, -5.268], [0.004, 0.003, -5.27], [-1.55, 2.685, -5.279], [-3.106, 5.376, -5.268], [-6.212, -3.586, -4.676], [-1.553, 4.48, -4.681], [-4.659, -0.894, -4.681], [-6.211, 1.793, -4.678], [-1.552, -0.896, -4.683], [-3.104, 1.794, -4.678], [-4.661, 4.482, -4.68], [-6.212, -3.586, -2.781], [-1.553, 4.483, -2.781], [-4.659, -0.897, -2.781], [-6.212, 1.793, -2.781], [-1.553, -0.897, -2.781], [-3.106, 1.793, -2.781], [-4.659, 4.483, -2.781], [-4.659, -2.69, -2.193], [-6.212, 0.0, -2.193], [-3.106, 0.0, -2.193], [-4.659, 2.69, -2.193], [0.0, 0.0, -2.193], [-1.553, 2.69, -2.193], [-3.106, 5.38, -2.193], [-4.659, -2.69, -0.294], [-6.212, 0.0, -0.294], [-3.106, 0.0, -0.294], [-4.659, 2.69, -0.294], [0.0, 0.0, -0.294], [-1.553, 2.69, -0.294], [-3.106, 5.38, -0.294], [-6.212, -3.586, 0.294], [-1.553, 4.483, 0.294], [-4.659, -0.897, 0.294], [-6.212, 1.793, 0.294], [-1.553, -0.897, 0.294], [-3.106, 1.793, 0.294], [-4.659, 4.483, 0.294], [-6.212, -3.586, 2.193], [-1.553, 4.483, 2.193], [-4.659, -0.897, 2.193], [-6.212, 1.793, 2.193], [-1.553, -0.897, 2.193], [-3.106, 1.793, 2.193], [-4.659, 4.483, 2.193], [-4.659, -2.69, 2.781], [-6.212, 0.0, 2.781], [-3.106, 0.0, 2.781], [-4.659, 2.69, 2.781], [0.0, 0.0, 2.781], [-1.553, 2.69, 2.781], [-3.106, 5.38, 2.781], [-4.665, -2.699, 4.681], [-6.222, -0.006, 4.678], [-3.11, -0.004, 4.683], [-4.665, 2.686, 4.678], [-0.005, -0.004, 4.682], [-1.555, 2.685, 4.678], [-3.112, 5.369, 4.679], [-6.22, -3.591, 5.277], [-1.561, 4.474, 5.277], [-4.67, -0.904, 5.261], [-6.216, 1.786, 5.27], [-1.555, -0.909, 5.265], [-3.11, 1.796, 5.267], [-4.665, 4.476, 5.277], [-3.114, 1.799, 7.162], [-4.677, -0.908, 7.152], [-6.219, 1.778, 7.166], [-1.556, -0.92, 7.161], [-1.57, 4.467, 7.181], [-6.226, -3.595, 7.188], [-4.673, 4.472, 7.182], [-3.116, -0.004, 7.704], [-7.77, 2.67, 7.755], [-4.668, -2.691, 7.759], [-6.226, -0.015, 7.764], [-3.118, 5.36, 7.778], [-4.675, 2.674, 7.775], [-1.57, 2.68, 7.79], [-3.115, -0.003, 9.561], [-6.224, -5.402, 9.655], [-6.229, -0.028, 9.655], [-4.681, 2.672, 9.676], [-4.676, -2.682, 9.679], [-3.125, 5.36, 9.702], [-1.567, 2.674, 9.726], [-1.596, -0.888, 10.206], [-6.209, -3.617, 10.244], [-4.636, -0.865, 10.24], [-4.694, 4.47, 10.307], [-1.557, 4.483, 10.344], [-3.15, 1.738, 10.298], [-6.229, 1.758, 10.341], [-4.494, 0.464, 12.535], [-5.084, 3.286, 12.696], [-1.886, -0.423, 12.688], [-6.074, -3.97, 12.807], [-6.624, -1.239, 12.856], [-2.87, 4.992, 12.855], [-4.001, -2.17, 13.052], [-2.47, 2.329, 13.118], [-7.047, 1.415, 13.145], [-3.222, 0.071, 15.054], [-6.325, 3.668, 15.188], [-1.658, 4.546, 15.287], [-5.313, -1.677, 15.211], [-4.204, 5.397, 15.203], [-1.13, 1.837, 15.236], [-2.212, 7.264, 15.239], [-3.795, 2.796, 15.253], [-5.752, 0.94, 15.274], [-4.262, -0.825, 17.486], [-7.396, 2.758, 17.51], [-2.741, 3.657, 17.552], [-6.321, -2.615, 17.551], [-3.216, 6.343, 17.535], [-4.775, 1.858, 17.6], [-5.257, 4.564, 17.518], [-6.805, 0.077, 17.531], [-2.173, 0.945, 17.504], [-6.114, -4.001, 19.804], [-2.983, 5.012, 19.903], [-4.501, 0.469, 19.871], [-1.916, -0.403, 19.89], [-4.997, 3.244, 19.825], [-6.605, -1.246, 19.864], [-4.001, -2.194, 19.84], [-7.109, 1.429, 19.824], [-2.45, 2.3, 19.824]]}}, {"contact_face": "(0001)", "contact_strains_percent": [-4.5, -4.5], "area_angstrom2": 58.5, "formula": "Al63Ge34N63Ta18", "electron_barrier_eV": 2.56, "hole_barrier_eV": 3.05, "interface_energy_J_per_m2": 2.44, "rough_electron_barrier_at_the_opposite_face_eV": 2.54, "k_mesh": [4, 4, 1], "largest_force_eV_per_angstrom": 0.103, "relaxation_settled": true, "thickest_mixed_layer_angstrom": 0.0, "contact_atoms": 52, "contact_atoms_over_3.6_angstrom_from_the_semiconductors": 36, "structure_from_the_learned_potential": {"lattice_angstrom": [[-1.553, -8.069, 0.0], [6.212, -5.38, 0.0], [2.714, 1.636, 36.724]], "species": ["Ta", "Ge", "Ge", "Ge", "Ge", "Ge", "Ta", "Ge", "Ta", "Ta", "Ta", "Ta", "Ge", "Ge", "Ge", "Ge", "N", "N", "N", "N", "N", "N", "N", "Al", "Al", "Al", "Al", "Al", "Al", "Al", "N", "N", "N", "N", "N", "N", "N", "Al", "Al", "Al", "Al", "Al", "Al", "Al", "N", "N", "N", "N", "N", "N", "N", "Al", "Al", "Al", "Al", "Al", "Al", "Al", "N", "N", "N", "N", "N", "N", "N", "Al", "Al", "Al", "Al", "Al", "Al", "Al", "N", "N", "N", "N", "N", "N", "N", "Al", "Al", "Al", "Al", "Al", "Al", "Al", "N", "N", "N", "N", "N", "N", "N", "Al", "Al", "Al", "Al", "Al", "Al", "Al", "N", "N", "N", "N", "N", "N", "N", "Al", "Al", "Al", "Al", "Al", "Al", "Al", "N", "N", "N", "N", "N", "N", "N", "Al", "Al", "Al", "Al", "Al", "Al", "Al", "N", "N", "N", "N", "N", "N", "N", "Al", "Al", "Al", "Al", "Al", "Al", "Al", "Ge", "Ge", "Ge", "Ge", "Ge", "Ge", "Ta", "Ta", "Ta", "Ta", "Ta", "Ta", "Ge", "Ge", "Ge", "Ge", "Ge", "Ge", "Ge", "Ge", "Ge", "Ta", "Ta", "Ta", "Ge", "Ge", "Ge", "Ge", "Ge", "Ge", "Ge", "Ge", "Ge", "Ta", "Ta", "Ta"], "cartesian_positions_angstrom": [[1.854, -7.757, -14.769], [-0.657, -8.624, -14.718], [3.948, -9.516, -14.724], [1.288, -10.473, -14.671], [2.31, -5.069, -14.659], [-0.353, -6.008, -14.679], [3.35, -12.262, -14.592], [4.362, -6.873, -14.593], [0.285, -3.252, -14.505], [5.861, -5.979, -12.498], [2.817, -10.315, -12.497], [0.723, -5.366, -12.479], [1.685, -2.605, -12.185], [1.174, -8.116, -12.178], [3.331, -5.237, -12.134], [4.526, -8.26, -12.119], [0.058, -5.382, -10.431], [3.101, -10.726, -10.399], [6.162, -5.419, -10.389], [1.523, -8.069, -10.217], [1.55, -2.696, -10.193], [4.675, -8.099, -10.139], [3.13, -5.352, -10.136], [4.665, -11.664, -9.832], [-0.057, -8.958, -9.653], [0.018, -3.627, -9.646], [3.136, -3.553, -9.637], [1.563, -6.27, -9.639], [3.091, -8.979, -9.635], [4.669, -6.285, -9.608], [4.662, -11.655, -7.891], [-0.018, -8.96, -7.778], [0.008, -3.61, -7.772], [1.546, -6.279, -7.773], [3.095, -8.972, -7.768], [3.12, -3.57, -7.764], [4.666, -6.277, -7.744], [3.124, -10.764, -7.173], [-0.012, -5.395, -7.174], [4.656, -13.431, -7.171], [4.663, -8.079, -7.165], [3.105, -5.374, -7.164], [1.553, -2.689, -7.163], [1.543, -8.074, -7.16], [3.116, -10.764, -5.286], [1.551, -8.072, -5.277], [-0.007, -5.387, -5.287], [4.66, -8.073, -5.278], [3.102, -5.378, -5.278], [1.552, -2.69, -5.278], [-0.0, 0.01, -5.284], [3.108, -3.585, -4.675], [-0.003, -8.966, -4.673], [4.66, -11.656, -4.664], [3.107, -8.968, -4.675], [1.551, -6.278, -4.674], [-0.0, -3.59, -4.675], [4.658, -6.276, -4.678], [3.106, -3.586, -2.781], [0.0, -8.966, -2.781], [4.659, -11.656, -2.781], [3.106, -8.966, -2.781], [1.553, -6.276, -2.781], [0.0, -3.586, -2.781], [4.659, -6.276, -2.781], [3.106, -10.759, -2.193], [1.553, -8.069, -2.193], [0.0, -5.38, -2.193], [4.659, -8.069, -2.193], [3.106, -5.38, -2.193], [1.553, -2.69, -2.193], [0.0, 0.0, -2.193], [3.106, -10.759, -0.294], [1.553, -8.069, -0.294], [0.0, -5.38, -0.294], [4.659, -8.069, -0.294], [3.106, -5.38, -0.294], [1.553, -2.69, -0.294], [0.0, 0.0, -0.294], [3.106, -3.586, 0.294], [0.0, -8.966, 0.294], [4.659, -11.656, 0.294], [3.106, -8.966, 0.294], [1.553, -6.276, 0.294], [0.0, -3.586, 0.294], [4.659, -6.276, 0.294], [3.106, -3.586, 2.193], [0.0, -8.966, 2.193], [4.659, -11.656, 2.193], [3.106, -8.966, 2.193], [1.553, -6.276, 2.193], [0.0, -3.586, 2.193], [4.659, -6.276, 2.193], [3.106, -10.759, 2.781], [1.553, -8.069, 2.781], [0.0, -5.38, 2.781], [4.659, -8.069, 2.781], [3.106, -5.38, 2.781], [1.553, -2.69, 2.781], [0.0, 0.0, 2.781], [3.104, -10.759, 4.686], [1.551, -8.07, 4.692], [-0.001, -5.381, 4.692], [4.659, -8.067, 4.686], [3.108, -5.377, 4.69], [1.554, -2.688, 4.69], [-0.0, -0.001, 4.688], [3.106, -3.584, 5.266], [-0.004, -8.966, 5.265], [4.654, -11.658, 5.261], [3.108, -8.966, 5.259], [1.557, -6.275, 5.259], [-0.001, -3.583, 5.257], [4.66, -6.275, 5.265], [-0.0, -3.582, 7.168], [3.112, -8.966, 7.169], [4.65, -11.658, 7.173], [1.562, -6.273, 7.174], [4.66, -6.273, 7.183], [-0.007, -8.966, 7.19], [3.106, -3.58, 7.188], [-0.005, -5.38, 7.71], [1.56, -8.073, 7.722], [1.546, -2.693, 7.74], [4.659, -8.068, 7.742], [3.114, -5.373, 7.74], [6.204, -5.372, 7.757], [3.108, -10.749, 7.753], [0.001, -5.386, 9.611], [1.55, -8.069, 9.641], [4.667, -8.072, 9.664], [3.105, -10.742, 9.684], [1.54, -2.694, 9.699], [4.648, -13.442, 9.707], [3.109, -5.367, 9.69], [1.543, -6.276, 10.178], [0.005, -8.957, 10.22], [-0.012, -3.624, 10.248], [3.104, -3.57, 10.273], [4.67, -11.618, 10.284], [4.65, -6.289, 10.294], [3.099, -8.943, 10.309], [5.106, -9.74, 12.628], [2.458, -10.544, 12.707], [0.976, -6.169, 12.765], [0.372, -8.795, 12.82], [5.547, -7.012, 12.831], [3.543, -5.221, 12.798], [1.451, -3.424, 13.0], [4.537, -12.401, 13.053], [3.024, -7.913, 13.079], [-0.112, -5.227, 15.092], [1.437, -9.702, 15.146], [4.55, -6.121, 15.226], [2.502, -4.365, 15.17], [0.39, -2.498, 15.181], [3.476, -11.45, 15.186], [-0.617, -7.959, 15.204], [1.946, -6.969, 15.202], [4.067, -8.862, 15.209], [4.785, -11.037, 17.443], [1.688, -2.059, 17.454], [3.223, -6.551, 17.478], [0.665, -7.463, 17.49], [3.768, -3.872, 17.489], [5.329, -8.363, 17.497], [5.871, -5.68, 17.483], [1.189, -4.795, 17.435], [2.762, -9.276, 17.452], [3.473, -5.212, 19.757], [5.042, -9.733, 19.791], [0.394, -8.815, 19.812], [0.935, -6.112, 19.788], [2.487, -10.573, 19.811], [5.63, -7.018, 19.752], [4.542, -12.395, 19.76], [1.444, -3.431, 19.722], [3.001, -7.915, 19.742]]}, "structure_relaxed_in_r2scan": {"lattice_angstrom": [[-1.553, -8.069, 0.0], [6.212, -5.38, 0.0], [2.63, 1.601, 36.782]], "species": ["Ta", "Ge", "Ge", "Ge", "Ge", "Ge", "Ta", "Ge", "Ta", "Ta", "Ta", "Ta", "Ge", "Ge", "Ge", "Ge", "N", "N", "N", "N", "N", "N", "N", "Al", "Al", "Al", "Al", "Al", "Al", "Al", "N", "N", "N", "N", "N", "N", "N", "Al", "Al", "Al", "Al", "Al", "Al", "Al", "N", "N", "N", "N", "N", "N", "N", "Al", "Al", "Al", "Al", "Al", "Al", "Al", "N", "N", "N", "N", "N", "N", "N", "Al", "Al", "Al", "Al", "Al", "Al", "Al", "N", "N", "N", "N", "N", "N", "N", "Al", "Al", "Al", "Al", "Al", "Al", "Al", "N", "N", "N", "N", "N", "N", "N", "Al", "Al", "Al", "Al", "Al", "Al", "Al", "N", "N", "N", "N", "N", "N", "N", "Al", "Al", "Al", "Al", "Al", "Al", "Al", "N", "N", "N", "N", "N", "N", "N", "Al", "Al", "Al", "Al", "Al", "Al", "Al", "N", "N", "N", "N", "N", "N", "N", "Al", "Al", "Al", "Al", "Al", "Al", "Al", "Ge", "Ge", "Ge", "Ge", "Ge", "Ge", "Ta", "Ta", "Ta", "Ta", "Ta", "Ta", "Ge", "Ge", "Ge", "Ge", "Ge", "Ge", "Ge", "Ge", "Ge", "Ta", "Ta", "Ta", "Ge", "Ge", "Ge", "Ge", "Ge", "Ge", "Ge", "Ge", "Ge", "Ta", "Ta", "Ta"], "cartesian_positions_angstrom": [[1.904, -7.786, -14.687], [-0.606, -8.654, -14.697], [4.012, -9.563, -14.653], [1.34, -10.504, -14.618], [2.365, -5.103, -14.637], [-0.283, -6.023, -14.673], [3.432, -12.295, -14.511], [4.454, -6.874, -14.605], [0.336, -3.272, -14.426], [5.941, -5.966, -12.466], [2.821, -10.28, -12.476], [0.731, -5.426, -12.476], [1.787, -2.739, -12.12], [1.029, -8.171, -12.162], [3.304, -5.268, -12.065], [4.505, -8.194, -12.112], [0.059, -5.379, -10.415], [3.106, -10.72, -10.36], [6.165, -5.422, -10.336], [1.514, -8.069, -10.184], [1.548, -2.701, -10.134], [4.666, -8.094, -10.111], [3.147, -5.347, -10.077], [4.668, -11.663, -9.832], [-0.054, -8.959, -9.64], [0.009, -3.63, -9.647], [3.146, -3.546, -9.62], [1.564, -6.27, -9.653], [3.086, -8.972, -9.648], [4.678, -6.286, -9.598], [4.664, -11.654, -7.858], [-0.02, -8.96, -7.745], [0.005, -3.612, -7.749], [1.547, -6.276, -7.756], [3.094, -8.969, -7.75], [3.122, -3.564, -7.729], [4.668, -6.28, -7.714], [3.128, -10.759, -7.172], [-0.011, -5.396, -7.174], [4.655, -13.428, -7.168], [4.661, -8.081, -7.169], [3.106, -5.372, -7.172], [1.55, -2.689, -7.165], [1.544, -8.072, -7.166], [3.117, -10.761, -5.272], [1.552, -8.071, -5.268], [-0.006, -5.387, -5.274], [4.66, -8.072, -5.267], [3.101, -5.378, -5.269], [1.55, -2.688, -5.266], [-0.0, 0.012, -5.269], [3.108, -3.585, -4.684], [-0.003, -8.964, -4.68], [4.659, -11.654, -4.669], [3.108, -8.966, -4.681], [1.552, -6.278, -4.681], [-0.0, -3.59, -4.682], [4.657, -6.275, -4.687], [3.106, -3.586, -2.781], [0.0, -8.966, -2.781], [4.659, -11.656, -2.781], [3.106, -8.966, -2.781], [1.553, -6.276, -2.781], [0.0, -3.586, -2.781], [4.659, -6.276, -2.781], [3.106, -10.759, -2.193], [1.553, -8.069, -2.193], [0.0, -5.38, -2.193], [4.659, -8.069, -2.193], [3.106, -5.38, -2.193], [1.553, -2.69, -2.193], [0.0, 0.0, -2.193], [3.106, -10.759, -0.294], [1.553, -8.069, -0.294], [0.0, -5.38, -0.294], [4.659, -8.069, -0.294], [3.106, -5.38, -0.294], [1.553, -2.69, -0.294], [0.0, 0.0, -0.294], [3.106, -3.586, 0.294], [0.0, -8.966, 0.294], [4.659, -11.656, 0.294], [3.106, -8.966, 0.294], [1.553, -6.276, 0.294], [0.0, -3.586, 0.294], [4.659, -6.276, 0.294], [3.106, -3.586, 2.193], [0.0, -8.966, 2.193], [4.659, -11.656, 2.193], [3.106, -8.966, 2.193], [1.553, -6.276, 2.193], [0.0, -3.586, 2.193], [4.659, -6.276, 2.193], [3.106, -10.759, 2.781], [1.553, -8.069, 2.781], [0.0, -5.38, 2.781], [4.659, -8.069, 2.781], [3.106, -5.38, 2.781], [1.553, -2.69, 2.781], [0.0, 0.0, 2.781], [3.107, -10.753, 4.679], [1.555, -8.066, 4.684], [0.001, -5.375, 4.684], [4.659, -8.06, 4.678], [3.112, -5.371, 4.681], [1.558, -2.682, 4.682], [0.002, 0.003, 4.68], [3.11, -3.578, 5.276], [-0.001, -8.958, 5.276], [4.654, -11.654, 5.269], [3.112, -8.962, 5.272], [1.562, -6.27, 5.265], [0.001, -3.574, 5.26], [4.662, -6.268, 5.277], [0.003, -3.566, 7.152], [3.117, -8.959, 7.171], [4.65, -11.653, 7.168], [1.571, -6.266, 7.163], [4.666, -6.261, 7.182], [-0.002, -8.953, 7.186], [3.111, -3.573, 7.183], [0.0, -5.366, 7.707], [1.566, -8.061, 7.748], [1.551, -2.685, 7.758], [4.667, -8.057, 7.769], [3.117, -5.364, 7.772], [6.21, -5.363, 7.788], [3.11, -10.744, 7.783], [0.006, -5.363, 9.564], [1.566, -8.057, 9.643], [4.676, -8.056, 9.666], [3.108, -10.745, 9.694], [1.547, -2.681, 9.676], [4.659, -13.43, 9.728], [3.119, -5.362, 9.696], [1.531, -6.256, 10.192], [0.026, -8.955, 10.245], [0.003, -3.621, 10.282], [3.096, -3.564, 10.303], [4.706, -11.588, 10.298], [4.657, -6.285, 10.325], [3.119, -8.941, 10.336], [4.987, -9.785, 12.546], [2.38, -10.654, 12.788], [0.985, -6.224, 12.648], [0.384, -8.854, 12.776], [5.525, -7.082, 12.859], [3.536, -5.338, 12.889], [1.378, -3.529, 13.066], [4.51, -12.452, 13.111], [2.994, -8.003, 13.179], [-0.132, -5.284, 15.069], [1.411, -9.757, 15.214], [4.53, -6.19, 15.306], [2.486, -4.432, 15.219], [0.369, -2.545, 15.224], [3.447, -11.513, 15.241], [-0.638, -8.02, 15.238], [1.91, -7.043, 15.282], [4.045, -8.926, 15.286], [4.782, -11.094, 17.495], [1.667, -2.129, 17.516], [3.2, -6.608, 17.545], [0.638, -7.528, 17.604], [3.751, -3.936, 17.583], [5.304, -8.422, 17.606], [5.852, -5.749, 17.547], [1.157, -4.85, 17.47], [2.729, -9.34, 17.527], [3.448, -5.283, 19.855], [5.018, -9.796, 19.904], [0.364, -8.888, 19.908], [0.924, -6.166, 19.872], [2.459, -10.647, 19.912], [5.6, -7.072, 19.868], [4.512, -12.456, 19.803], [1.412, -3.495, 19.768], [2.986, -7.981, 19.794]]}}], "run_times": ["structure search with the learned potential PET-MAD, 3 runs (178 to 255 atoms): 1,122 to 1,153 s each on 16 vCPUs (AMD EPYC).", "r²SCAN relaxation in our DFT code, 2 runs (178 atoms): 152 to 517 s each on 16 vCPUs (AMD EPYC, Intel Xeon).", "r²SCAN single point in our DFT code (178 atoms): 825 s on 16 vCPUs (Intel Xeon).", "r²SCAN single point in our DFT code (178 atoms): 455 s on 16 vCPUs (Intel Xeon)."]}